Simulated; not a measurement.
{"material": "amorphous As₃₉Te₆₁", "nominal_atomic_percent": {"As": 39.0, "Te": 61.0}, "how_its_cells_were_made": "A learned potential (a NEP) cooled 6 melts of about 100 atoms (starting temperature 1200 K) at 0.7 K/ps, under 0.3 GPa, and another, PET-MAD, annealed them. VASP, in r²SCAN+rVV10 without spin, then relaxed each glass's atoms and volume at 0 K. The melts were cooled under a load, which was chosen to bring six trial glasses near their measured densities. So fast a quench leaves more disorder than a real glass has, and the composition may really crystallise or unmix.", "cell": "Number 1 of 6. One cell's values scatter about the glass's.", "atoms_in_the_cell": {"As": 38, "Te": 60}, "structure": {"method": "A learned potential's quench, last relaxed in r²SCAN+rVV10 by our DFT code.", "cubic_cell_side_angstrom": 14.782, "positions_angstrom": {"As": [[5.57, 7.84, 12.22], [6.17, 9.32, 10.32], [3.83, 10.31, 2.48], [11.37, 1.73, 1.41], [12.53, 14.16, 9.16], [12.39, 9.76, 5.51], [0.53, 3.69, 1.68], [9.1, 5.59, 7.7], [12.65, 12.33, 7.46], [5.97, 2.16, 6.65], [0.94, 13.02, 5.37], [9.34, 11.14, 12.09], [0.79, 10.59, 4.94], [8.8, 8.16, 4.69], [14.59, 14.63, 1.33], [1.25, 4.06, 12.82], [5.78, 0.79, 9.89], [14.51, 2.77, 14.3], [0.04, 1.68, 3.01], [6.21, 9.48, 14.01], [6.59, 1.74, 0.83], [9.64, 3.5, 1.77], [12.45, 2.25, 3.55], [1.57, 14.34, 9.08], [6.89, 11.34, 12.54], [6.52, 9.06, 4.78], [4.2, 2.07, 8.43], [14.77, 8.54, 12.63], [8.57, 2.76, 14.46], [2.32, 7.96, 8.52], [11.23, 5.18, 8.95], [14.34, 0.66, 8.07], [6.99, 14.71, 7.21], [14.27, 2.63, 9.58], [1.28, 0.86, 14.39], [2.95, 3.44, 4.3], [2.99, 0.35, 7.18], [3.13, 8.47, 12.29]], "Te": [[1.73, 6.83, 4.51], [9.74, 4.45, 5.46], [9.2, 0.26, 12.39], [4.64, 13.28, 10.38], [0.53, 11.0, 13.62], [3.66, 5.42, 5.91], [6.84, 10.29, 7.06], [6.8, 13.24, 14.35], [0.78, 2.6, 5.63], [12.72, 10.49, 10.08], [4.43, 14.24, 13.25], [7.39, 4.94, 13.68], [5.3, 5.08, 9.67], [7.42, 13.65, 4.82], [7.4, 5.77, 4.6], [11.63, 7.11, 0.05], [8.8, 8.97, 10.74], [12.9, 7.64, 4.13], [10.35, 9.68, 1.41], [10.02, 11.65, 7.23], [4.8, 13.15, 7.42], [12.9, 4.61, 2.46], [11.97, 3.1, 7.39], [2.86, 6.66, 0.17], [14.42, 8.13, 8.25], [10.34, 10.72, 4.02], [3.42, 10.66, 5.04], [14.2, 5.49, 11.53], [10.01, 14.71, 4.73], [3.99, 7.61, 2.52], [9.03, 13.17, 10.36], [1.81, 13.09, 2.05], [10.24, 14.22, 2.0], [2.84, 10.01, 10.14], [6.03, 7.57, 8.36], [6.4, 10.83, 2.83], [10.51, 0.91, 8.31], [3.1, 1.61, 1.41], [7.8, 3.66, 9.0], [11.86, 1.16, 12.21], [1.53, 1.99, 11.15], [0.31, 10.76, 2.37], [8.7, 7.4, 2.24], [10.9, 9.02, 7.63], [14.24, 6.05, 6.3], [13.12, 13.6, 5.16], [5.23, 1.97, 12.24], [0.06, 7.3, 0.21], [12.12, 8.87, 12.56], [12.02, 4.81, 13.13], [1.2, 12.05, 7.84], [9.75, 4.45, 11.02], [4.92, 3.73, 0.25], [3.83, 10.7, 13.83], [14.36, 12.41, 11.36], [7.66, 2.41, 3.1], [12.92, 13.74, 13.4], [1.15, 4.1, 8.06], [4.62, 1.39, 4.51], [2.56, 6.22, 10.47]]}}, "density": {"method": "The volume that VASP's r²SCAN+rVV10 gave after the learned potential's quench.", "known_error": "It was about 4% under the measured density in 32 chalcogenide glasses and films.", "g_per_cm3": 5.4}, "thermal_conductivity": {"method": "Calculated by the harmonic theory of Allen and Feldman, in r²SCAN+rVV10 without spin, by our plane-wave PAW DFT code. That relaxed the cell's atoms again at its volume, to 0.003 eV/Å, and found its force constants by perturbation theory, at 300 eV and Γ. They were interpolated to 4×4×4 wavevectors, with the long-ranged forces of the Born charges. A mode's diffusivity sums its couplings to the others by the heat flux, and we gave that sum's delta function a Gaussian's standard deviation of 0.31 meV, which is four spacings of the lower half of the modes. The modes have Bose–Einstein statistics, and the structure is frozen at every temperature. Anharmonicity, the long free paths of sound waves, any electrons' heat and a film's interfaces are left out.", "known_error": "It usually reads low, and it failed its check on changes. For about 35 chalcogenide glasses and films at room temperature, it gave a median of about 0.75 of the measured value, and 0.6 to 1.15 for eight in ten. Most bulk selenides read about 0.7, as did Ge₂Sb₂Te₅, the best-measured film, while one laboratory's films and two Te-rich glasses mostly read high. It followed the changes among bulk Ge–Ga–Se glasses, but among like tellurides it did worse than assuming none. Other temperatures are unchecked, and many such glasses soften or crystallise below 600 K.", "at_300_k_w_per_m_k": 0.135, "along_x_y_and_z_at_300_k_w_per_m_k": [0.146, 0.127, 0.132], "by_temperature_w_per_m_k": {"100 K": 0.127, "150 K": 0.132, "200 K": 0.134, "250 K": 0.134, "300 K": 0.135, "400 K": 0.135, "500 K": 0.136, "600 K": 0.136}}, "dielectric_response": {"method": "Perturbation theory in r²SCAN+rVV10 by our DFT code, on one shifted k-point, with the ions' part from the harmonic modes at Γ. One soft mode can dominate that part in a cell.", "known_error": "These weren't checked against measurements, and defect levels in a quenched cell's gap can inflate them. In 99 chalcogenide cells the electronic constant was a median 6% above that of a method in VASP, and the static one 9%. In this cell, the program warned that the k-points may be too few for this response.", "electronic_dielectric_constant": 18.9, "static_dielectric_constant": 40.2, "mean_born_charges_e": {"As": 0.77, "Te": -0.49}}, "run_times": ["r²SCAN+rVV10 relaxation, perturbation theory with a field and Allen–Feldman sums in our DFT code (98 atoms): 1,184 s on 16 vCPUs (AMD EPYC)."]}